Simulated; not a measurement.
{"formula": "InAs", "space_group": "F-43m", "property": "point defect", "of": {"defect": "Ge on As's site"}, "method": {"name": "HSE06 supercell at one k-point, with the atoms relaxed from where r²SCAN+rVV10 left them after a search in PBEsol, and corrected for its size, with r²SCAN+rVV10's changes of energy in a larger supercell of 128 atoms", "program": "VASP 6.6.1, with our DFT code for the band gap and the permittivities, and pydefect 0.10.1 for the correction", "known_error": "Only two deep acceptors' levels were checked, which were 0.06 and 0.13 eV deeper than measured; those tests had no larger supercell and no relaxation in the hybrid."}, "notes": ["Only the nearest neighbours are listed, so longer bonds may be left out."], "caution": "Some of these results are doubtful; see the notes after them.", "values": {"host_band_gap_eV": 0.43, "further_charges_may_be_stable": true}, "structure": {"cell": {"a": 6.082}, "sites": [["In", "4a", 0, 0, 0], ["As", "4c", 0.25, 0.25, 0.25]], "relaxed_in": "r²SCAN+rVV10", "starting_structure": "a measured one from the Crystallography Open Database"}, "ground_state": {"method": "r²SCAN+rVV10", "program": "our DFT code", "energy_above_hull_meV_per_atom": 0, "magnetic_order": "none"}, "notes_on_the_results": {"notes": ["Charges from +1 to −1 were calculated, in a supercell of 54 atoms whose images lie 12.9 Å apart. There, at one mean-value k-point, away from Γ, VASP relaxed seven defect structures with PBEsol, and then, with r²SCAN+rVV10, the best at each charge that the defect held. A relaxation stops, often at its first step in the second functional, once it is predicted to gain under 4 meV more in the first or 8 meV in the second, and that gain is counted. One that runs out of steps may have up to 50 meV left. The size correction (after Kumagai and Oba) uses a static permittivity of 14.9, from our DFT code's perturbation theory with r²SCAN. That functional gives this crystal a direct gap of only 0.15 eV, so the permittivity is a rough one, from a coarse k-mesh that avoids the points of high symmetry.", "VASP then relaxed the perfect cell and three of the defect's structures in HSE06, on the same lattice but without dispersion forces. The perfect cell's atoms hardly moved. The valence-band top is the perfect cell's highest level, moved by r²SCAN's step from its k-point to the true top, and the gap of 0.4 eV is HSE06's by our DFT code.", "A carrier is widely spread in the hybrid. In so small a cell its exchange with itself and the size correction then make its level too deep, so that isn't settled. In our tests such acceptors came out 0.15 to 0.35 eV deeper than measured.", "A charge of +1 isn't counted, since its last carriers are probably the band's own, which only so small a cell holds near the defect.", "With r²SCAN+rVV10, VASP also relaxed the states that are stable or nearly so in a larger supercell, of 128 atoms whose images lie 17.2 Å apart, and corrected them likewise. That changed their energies by +0.05 eV at +1, +0.05 eV at 0 and −0.01 eV at −1. HSE06 wasn't run in that cell, and its energies at those charges are given the same changes.", "As the Fermi level rises through the gap, the defect's charge seems to go from +1 to 0, then −1. (+1/0) isn't settled, and came out 0.05 eV above the valence-band top and 0.37 eV below the conduction-band bottom. (0/−1) isn't settled, and came out 0.25 eV above the valence-band top and 0.18 eV below the conduction-band bottom.", "Counting from the valence-band top, the study from r²SCAN+rVV10's energies, in the same gap, has (0/−1) at 0.12 eV.", "At a charge of −1, it has 4 In at 2.57 Å, where As had 4 In at 2.63 Å. At a charge of 0, with one unpaired electron and 41% of the atoms' spin on one Ge and two As, it has 4 In at 2.58 to 2.63 Å, where As had 4 In at 2.63 Å. At a charge of +1, it has 4 In at 2.58 to 2.66 Å, where As had 4 In at 2.63 Å.", "The defect's own relaxation in HSE06 gained 0.02 eV at +1, 0.02 eV at 0 and 0.00 eV at −1. At a charge of +1 and 0 a carrier has a wide orbital, which in so small a cell gains up to 0.09 eV too much by exchange with itself, so it may be bound that much less.", "The following capture's numbers are only for information, and aren't settled, since its level isn't. At a charge of −1 the defect can capture a hole from the valence-band top, which frees 0.25 eV. The atoms then move, by 1.5 amu^½ Å in mass-weighted distance, and give 0.08 eV to phonons, so the emission peaks at 0.17 eV. They relax too little within the cell for the phonons' energy to be told from noise, but by a classical estimate the band is 0.15 eV wide at half its height at 300 K. As it came, that energy is 18 meV, for a Huang–Rhys factor of 4.5, which is only for information. The two states' parabolas cross 0.09 eV up, which is the classical barrier to capture without light. Any error in HSE06's gap passes into these energies.", "The remaining notes are on the crystal's structure and ground state.", "In r²SCAN+rVV10, a gap as narrow as this crystal's is often half the real one, or less."]}, "run_times": {"this_property": ["Our DFT code, r²SCAN single point, 2 runs (2 atoms): 2 s (6×6×6 k-mesh) and 6 s (9×9×9 k-mesh) on 4 vCPUs (AMD EPYC 9R45).", "Our DFT code, r²SCAN single point with band energies, 4 runs (2 atoms, 7×7×7 k-mesh): from 3 s (bands at 2 k-points) to 5 s (bands at 4 k-points) on 4 vCPUs, summing to 16 s.", "Our DFT code, HSE06 single point with band energies, 2 runs (2 atoms, 7×7×7 k-mesh): 5 s (bands at 1 k-point) and 17 s (bands at 2 k-points) on 16 vCPUs (AMD EPYC).", "Our DFT code, r²SCAN DFPT permittivity and Born charges with their ground state (2 atoms, 5×5×5 k-mesh): 16 s on 4 vCPUs (Intel Xeon Platinum 8488C).", "Our DFT code, r²SCAN DFPT Γ-point phonons with their ground state (2 atoms, 5×5×5 k-mesh): 31 s on 4 vCPUs (Intel Xeon Platinum 8259CL).", "pydefect, finite-size charge corrections, 15 runs: 2 to 3 s each on 4 vCPUs, summing to 35 s.", "Its runs, timed or not, include those on the perfect crystal, and the semilocal search for the defect's structures."]}}